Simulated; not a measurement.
{"formula": "HfMoMn", "space_group": "Imma", "property": "magnetic moments under pressure", "method": {"name": "r²SCAN, from cells of slightly less and more volume with the shape and atoms relaxed, at 0 K", "program": "dft", "known_error": "In our tests of r²SCAN on three strongly magnetic metals, the net moment's fall with pressure was within 12% of the measured one in two of them, but three times too small in YFe₂, and in 29 crystals whose d ln m/d ln V was 1 or more, another meta-GGA found no magnetic order in half, and typically differed by a factor of two in the rest."}, "notes": ["r²SCAN can give V, Cr or Mn moments that are too large, or that the real metal lacks, and may then make it far too soft. In one test, on ten metals in which a third or more of the atoms were of those elements and had at least 1 μB, three bulk moduli were 24 to 43% below the measured ones, and the rest within 18%.", "The values leave out spin–orbit coupling.", "The remaining notes are on the crystal's structure and ground state.", "r²SCAN can give a metal moments that are too large, or that the real one lacks, and can choose the wrong order."], "structure": {"cell": {"a": 5.11, "b": 5.253, "c": 7.373}, "sites": [["Hf", "4e", 0, 0.25, 0.6255], ["Mo", "4c", 0.25, 0.25, 0.25], ["Mn", "4a", 0, 0, 0]], "relaxed_in": "r²SCAN", "starting_structure": "a calculated one, made by putting other elements into a structure from the Materials Project or the Crystallography Open Database and relaxing it with the learned potential PET-OMat"}, "values": {"log_moment_slope_with_log_volume": 1.94, "hydrostatic_bulk_modulus_GPa": 162}, "ground_state": {"method": "r²SCAN", "program": "dft", "energy_above_hull_meV_per_atom": 44, "magnetic_order": "antiferromagnetic"}, "notes_on_the_results": {"notes": ["With 2% less and more volume (steps of 0.02 in ln V), and the shape and atoms relaxed, in the same magnetic order, the pressure changes by +3.39 and −3.08 GPa, which is a bulk modulus of 162 GPa. Each 1% of volume changes a by 0.24%, b by 0.36% and c by 0.40%.", "The integral of the spin density's size, which is 1.10 μB per atom, changes by −3.87% when squeezed and by +3.89% when stretched, so d ln m/d ln V is 1.94."]}, "run_times": {"this_property": ["r²SCAN relaxation in a fixed cell, 6 runs (12 atoms, 480 k-points, spin-polarised): from 35 s to 48 s (both of those: 2 steps) on 16 vCPUs, summing to 4.1 min."]}}